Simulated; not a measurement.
{"material": "amorphous Ti₀.₇Ta₀.₃O₁.₅₆N₀.₃₉ on GaSb", "family": "amorphous insulators on silicon, germanium and other cubic channels", "design": {"channel": "GaSb", "host": "Ti", "guest": "Ta", "share": 0.3, "nitrogen": 0.2}, "what": "one periodic stack of amorphous Ti₀.₇Ta₀.₃O₁.₅₆N₀.₃₉ and GaSb(001), with two interfaces", "formula": "Ga48Ta16Ti37N22O93Sb40", "method": "A stack is periodic, with two abrupt interfaces on GaSb(001), and has no native oxide, interlayer, hydrogen or fixed charge. Both of the channel's faces end in Ga. The insulator has just enough extra anions to take the electrons of the faces' cut bonds. The insulator was melted and quenched between the faces by the learned potential PET-MAD, with every mass set to 25 u, under restraints that keep the channel whole, its back bonds free of anions, the anions apart and the film unpolarised. Then r²SCAN relaxed it for up to about eight steps at one k-point, with the channel's inner planes held, and lined up the two sides by the potentials at their atoms. The insulator's edges are medians over 6 cells of the glass alone, which PET-MAD quenched and r²SCAN relaxed. They are from PBE0 with 1/ε∞ of exact exchange, in one snapshot of PET-MAD's zero-point and 300 K vibrations. The channel's edges are HSE06's at r²SCAN's lattice, with the valence edge raised as spin–orbit coupling raises r²SCAN's. The code is our DFT code, but for the channel's lattice and spin–orbit shift and the glass's ε∞, which are VASP's.", "check_against_measurements": {"summary": "This method failed its check, against internal photoemission from one group on 12 channels and photoemission from seven groups on silicon. Between channels, a change in the insulator's conduction edge over the channel's valence edge was 0.68 eV off (root mean square), where 0.5 was allowed and predicting no change gives 0.70. A change of insulator was 0.69 eV off for electrons, against 0.64, and 0.87 for holes, against 0.92. Without silica, both were about twice as far off as predicting no change. Against internal photoemission, the conduction edges of insulators other than silica lay 0.5 eV too low on silicon, on average, and 0.5 eV too high on germanium. Barriers for holes were 0.7 eV too high on average, and Al₂O₃'s and HfO₂'s on silicon 0.9 to 2.3 eV too high. Nine of the alloy channels weren't compared, SiGe among them. The channel's gap, which the barrier for electrons subtracts, is unchecked, as are the density, the permittivity and the bonds.", "properties": {}}, "caveats": ["The potential feels no long-range field, and it sets where the ions near the interface end up, and so the interface's dipole. Melting eight pairs again in r²SCAN moved their mean barriers by up to 0.7 eV, and the standard errors leave that out.", "A stack has a gap if r²SCAN gives it over 0.3 eV at its one k-point. The others are averaged in, and the mean is unsound if they are the majority.", "By our own rule, a cell is partly crystallised if its cations' strongest Bragg peak is over half a perfect crystal's. Glassy ones have 0.15 to 0.4 of it, and some lie between.", "The hybrid's gaps of these glasses can miss those of real films by about 2 eV either way. Silica's is 9.9 eV against a measured 8.9 (Afanas'ev and Stesmans, 2000)."], "this_stack": {"electron_barrier_ev": 0.815, "hole_barrier_ev": 2.433, "r2scan_gap_at_one_k_point_ev": 0.863}, "mean_of_all_stacks": {"electron_barrier_ev": 0.608, "hole_barrier_ev": 2.64, "percent_with_a_gap": 100.0}, "partly_crystallised": false, "strongest_bragg_peak_of_the_cations": 0.187, "mean_atom_of_the_channel_faces": {"bonds_to_insulator_anions": 2.0, "bonds_to_insulator_cations": 0.25, "bonds_along_the_face": 0.0, "share_with_under_four_bonds": 0.125}, "largest_force_left_ev_angstrom": 0.095, "quench_ps": 13.8, "structure_from_learned_potential": {"lattice_angstrom": [[12.272, 0.0, 0.0], [0.0, 12.272, 0.0], [0.0, 0.0, 32.987]], "sites_fractional": [["Ga", 0.0326, 0.0276, 0.4745], ["Ga", 0.212, 0.2648, 0.4673], ["Ga", 0.974, 0.4925, 0.4515], ["Ga", 0.2391, 0.7044, 0.4663], ["Ga", 0.5036, 0.0184, 0.4544], ["Ga", 0.7128, 0.1997, 0.4618], ["Ga", 0.5713, 0.5384, 0.4815], ["Ga", 0.7287, 0.7753, 0.4584], ["Sb", 0.11, 0.3729, 0.4104], ["Sb", 0.364, 0.1508, 0.4207], ["Sb", 0.1338, 0.8721, 0.427], ["Sb", 0.3902, 0.6054, 0.4244], ["Sb", 0.623, 0.3749, 0.4216], ["Sb", 0.879, 0.1123, 0.4211], ["Sb", 0.6068, 0.8797, 0.408], ["Sb", 0.8658, 0.6468, 0.4164], ["Ga", 0.989, 0.2392, 0.3699], ["Ga", 0.2532, 0.0035, 0.3759], ["Ga", 0.0058, 0.76, 0.3733], ["Ga", 0.2527, 0.4993, 0.3727], ["Ga", 0.4988, 0.257, 0.3725], ["Ga", 0.7522, 0.9991, 0.3708], ["Ga", 0.4866, 0.7377, 0.3706], ["Ga", 0.7493, 0.4998, 0.3734], ["Sb", 0.125, 0.125, 0.3255], ["Sb", 0.375, 0.375, 0.3255], ["Sb", 0.125, 0.625, 0.3255], ["Sb", 0.375, 0.875, 0.3255], ["Sb", 0.625, 0.125, 0.3255], ["Sb", 0.875, 0.375, 0.3255], ["Sb", 0.625, 0.625, 0.3255], ["Sb", 0.875, 0.875, 0.3255], ["Ga", 0.0, 0.0, 0.279], ["Ga", 0.25, 0.25, 0.279], ["Ga", 0.0, 0.5, 0.279], ["Ga", 0.25, 0.75, 0.279], ["Ga", 0.5, 0.0, 0.279], ["Ga", 0.75, 0.25, 0.279], ["Ga", 0.5, 0.5, 0.279], ["Ga", 0.75, 0.75, 0.279], ["Sb", 0.125, 0.375, 0.2325], ["Sb", 0.375, 0.125, 0.2325], ["Sb", 0.125, 0.875, 0.2325], ["Sb", 0.375, 0.625, 0.2325], ["Sb", 0.625, 0.375, 0.2325], ["Sb", 0.875, 0.125, 0.2325], ["Sb", 0.625, 0.875, 0.2325], ["Sb", 0.875, 0.625, 0.2325], ["Ga", 0.0, 0.25, 0.186], ["Ga", 0.25, 0.0, 0.186], ["Ga", 0.0, 0.75, 0.186], ["Ga", 0.25, 0.5, 0.186], ["Ga", 0.5, 0.25, 0.186], ["Ga", 0.75, 0.0, 0.186], ["Ga", 0.5, 0.75, 0.186], ["Ga", 0.75, 0.5, 0.186], ["Sb", 0.125, 0.125, 0.1395], ["Sb", 0.375, 0.375, 0.1395], ["Sb", 0.125, 0.625, 0.1395], ["Sb", 0.375, 0.875, 0.1395], ["Sb", 0.625, 0.125, 0.1395], ["Sb", 0.875, 0.375, 0.1395], ["Sb", 0.625, 0.625, 0.1395], ["Sb", 0.875, 0.875, 0.1395], ["Ga", 0.9892, 0.0068, 0.0944], ["Ga", 0.2498, 0.2536, 0.0916], ["Ga", 0.9911, 0.5082, 0.0908], ["Ga", 0.2504, 0.753, 0.094], ["Ga", 0.5023, 0.9987, 0.091], ["Ga", 0.7424, 0.2629, 0.0918], ["Ga", 0.5068, 0.4937, 0.0922], ["Ga", 0.7503, 0.7562, 0.089], ["Sb", 0.1194, 0.3807, 0.0463], ["Sb", 0.3739, 0.1231, 0.0461], ["Sb", 0.1176, 0.8803, 0.0518], ["Sb", 0.383, 0.6318, 0.0491], ["Sb", 0.6133, 0.3689, 0.0415], ["Sb", 0.8643, 0.13, 0.0472], ["Sb", 0.6304, 0.891, 0.0381], ["Sb", 0.8758, 0.6387, 0.0396], ["Ga", 0.0217, 0.2226, 0.005], ["Ga", 0.2213, 0.0148, 0.0053], ["Ga", 0.0299, 0.7578, 0.9961], ["Ga", 0.2243, 0.54, 0.0088], ["Ga", 0.4618, 0.2231, 0.9831], ["Ga", 0.717, 0.0606, 0.9883], ["Ga", 0.5227, 0.7343, 0.9992], ["Ga", 0.7282, 0.516, 0.0004], ["O", 0.5984, 0.1602, 0.9696], ["O", 0.6303, 0.0787, 0.4814], ["N", 0.2018, 0.4107, 0.653], ["Ti", 0.4037, 0.4966, 0.8541], ["O", 0.1566, 0.9559, 0.8551], ["O", 0.3996, 0.3002, 0.6818], ["Ta", 0.143, 0.573, 0.6371], ["Ti", 0.9861, 0.144, 0.6389], ["O", 0.7958, 0.2482, 0.8927], ["O", 0.844, 0.0819, 0.7593], ["O", 0.7493, 0.2939, 0.6202], ["O", 0.4754, 0.3528, 0.8349], ["O", 0.1547, 0.7944, 0.7476], ["O", 0.1261, 0.1499, 0.4894], ["O", 0.2919, 0.919, 0.7955], ["O", 0.9957, 0.0225, 0.5303], ["O", 0.7521, 0.6716, 0.8165], ["Ti", 0.9266, 0.4342, 0.7429], ["O", 0.5515, 0.6286, 0.7064], ["Ti", 0.3801, 0.6319, 0.584], ["N", 0.6454, 0.452, 0.522], ["O", 0.1274, 0.6411, 0.9891], ["O", 0.7977, 0.4518, 0.956], ["N", 0.2094, 0.6471, 0.5173], ["Ti", 0.0051, 0.3682, 0.5864], ["Ta", 0.7134, 0.8343, 0.617], ["Ta", 0.7875, 0.3893, 0.5202], ["Ti", 0.0988, 0.3284, 0.6821], ["Ta", 0.6301, 0.2073, 0.6019], ["Ti", 0.215, 0.6573, 0.7417], ["Ti", 0.937, 0.9113, 0.5815], ["Ta", 0.6918, 0.9756, 0.5272], ["Ti", 0.3157, 0.1017, 0.6026], ["Ti", 0.4231, 0.8216, 0.7858], ["O", 0.4169, 0.7657, 0.5546], ["O", 0.2006, 0.6176, 0.6889], ["Ti", 0.5417, 0.4557, 0.5666], ["O", 0.3586, 0.4875, 0.7478], ["O", 0.2471, 0.882, 0.5441], ["O", 0.6301, 0.6842, 0.4889], ["Ti", 0.4198, 0.8097, 0.8926], ["Ti", 0.5976, 0.69, 0.8257], ["O", 0.459, 0.5492, 0.9032], ["O", 0.6622, 0.7284, 0.5797], ["O", 0.8477, 0.4264, 0.4713], ["Ti", 0.3986, 0.9185, 0.5362], ["O", 0.7753, 0.8916, 0.4897], ["O", 0.5726, 0.4581, 0.7566], ["O", 0.3343, 0.2438, 0.6084], ["O", 0.1461, 0.7527, 0.8277], ["O", 0.4014, 0.9505, 0.8785], ["O", 0.4089, 0.3699, 0.9812], ["O", 0.0451, 0.4467, 0.7113], ["O", 0.09, 0.2424, 0.8135], ["Ti", 0.1548, 0.4665, 0.5286], ["O", 0.9199, 0.7323, 0.7116], ["Ta", 0.5016, 0.1088, 0.7796], ["O", 0.5092, 0.9588, 0.787], ["Ta", 0.5968, 0.3566, 0.7993], ["O", 0.2511, 0.3815, 0.4994], ["Ta", 0.2237, 0.1508, 0.9318], ["O", 0.3585, 0.7016, 0.7564], ["O", 0.2908, 0.5663, 0.8415], ["O", 0.9263, 0.0659, 0.8471], ["O", 0.9905, 0.0019, 0.6191], ["N", 0.0791, 0.045, 0.7879], ["N", 0.7704, 0.0688, 0.9346], ["O", 0.3978, 0.9414, 0.4836], ["N", 0.7151, 0.4202, 0.8241], ["O", 0.5287, 0.878, 0.7026], ["Ti", 0.1293, 0.8652, 0.7947], ["N", 0.8239, 0.3559, 0.711], ["N", 0.5678, 0.8892, 0.5309], ["Ti", 0.5432, 0.2314, 0.6967], ["Ti", 0.6216, 0.7718, 0.716], ["Ti", 0.4023, 0.2228, 0.8702], ["Ti", 0.082, 0.1015, 0.8509], ["O", 0.0274, 0.7995, 0.5601], ["O", 0.3711, 0.0122, 0.6451], ["N", 0.7875, 0.933, 0.5734], ["O", 0.0455, 0.0481, 0.9111], ["O", 0.1411, 0.141, 0.9889], ["Ti", 0.6538, 0.194, 0.9158], ["O", 0.4105, 0.493, 0.6642], ["N", 0.2391, 0.1408, 0.8727], ["O", 0.8665, 0.1365, 0.6727], ["O", 0.3368, 0.3717, 0.8833], ["N", 0.5569, 0.1503, 0.648], ["Ti", 0.8296, 0.191, 0.7209], ["O", 0.9865, 0.3328, 0.6428], ["O", 0.1127, 0.6172, 0.8937], ["O", 0.2756, 0.7804, 0.9075], ["O", 0.4769, 0.7542, 0.9454], ["Ti", 0.5651, 0.7341, 0.5389], ["O", 0.8775, 0.802, 0.6219], ["Ta", 0.0076, 0.3577, 0.8484], ["O", 0.0062, 0.631, 0.6424], ["O", 0.9882, 0.2415, 0.7363], ["O", 0.1794, 0.1008, 0.5791], ["N", 0.5814, 0.748, 0.8794], ["O", 0.4615, 0.2703, 0.7541], ["O", 0.1422, 0.5782, 0.7778], ["N", 0.1053, 0.4847, 0.5853], ["Ti", 0.075, 0.1523, 0.5468], ["O", 0.8916, 0.4406, 0.873], ["O", 0.5379, 0.3051, 0.5766], ["O", 0.2123, 0.275, 0.7361], ["O", 0.4223, 0.7685, 0.8356], ["O", 0.5123, 0.5649, 0.8183], ["O", 0.4722, 0.6608, 0.6229], ["O", 0.1054, 0.1738, 0.6682], ["N", 0.3894, 0.1339, 0.8189], ["O", 0.8066, 0.5454, 0.6571], ["O", 0.5388, 0.1675, 0.882], ["Ti", 0.5349, 0.5512, 0.6572], ["Ti", 0.176, 0.6797, 0.9328], ["Ti", 0.8693, 0.6902, 0.6625], ["O", 0.6144, 0.5018, 0.6092], ["O", 0.6027, 0.934, 0.6312], ["Ti", 0.1024, 0.1892, 0.7631], ["O", 0.7439, 0.8116, 0.7484], ["O", 0.9321, 0.3918, 0.798], ["N", 0.5565, 0.7341, 0.7732], ["O", 0.0838, 0.3125, 0.5415], ["Ti", 0.1223, 0.6045, 0.8343], ["O", 0.6774, 0.2074, 0.7173], ["O", 0.4888, 0.5871, 0.5369], ["Ti", 0.3079, 0.0113, 0.8415], ["O", 0.6197, 0.196, 0.7976], ["O", 0.6283, 0.6273, 0.9759], ["N", 0.3692, 0.2059, 0.9337], ["N", 0.8606, 0.5657, 0.7611], ["Ta", 0.3068, 0.3867, 0.9395], ["O", 0.2648, 0.5327, 0.9514], ["O", 0.1229, 0.4438, 0.8506], ["O", 0.4886, 0.0921, 0.719], ["O", 0.6942, 0.5514, 0.8944], ["O", 0.9424, 0.2185, 0.9576], ["O", 0.6311, 0.3395, 0.9204], ["Ti", 0.1439, 0.9176, 0.9162], ["O", 0.1778, 0.3096, 0.9437], ["Ta", 0.7564, 0.404, 0.6632], ["O", 0.3819, 0.4725, 0.5868], ["Ti", 0.7587, 0.4129, 0.907], ["Ta", 0.8331, 0.5319, 0.8189], ["O", 0.9698, 0.607, 0.8304], ["O", 0.6592, 0.1039, 0.5638], ["O", 0.8757, 0.4212, 0.5651], ["Ta", 0.173, 0.7551, 0.5575], ["N", 0.2333, 0.6748, 0.6039], ["N", 0.2421, 0.9943, 0.9484], ["Ti", 0.3386, 0.3782, 0.6341], ["Ti", 0.9293, 0.0053, 0.7947], ["Ta", 0.8986, 0.139, 0.9138], ["N", 0.9558, 0.8521, 0.7895], ["O", 0.7697, 0.2411, 0.5124], ["Ti", 0.5031, 0.0006, 0.668], ["Ti", 0.4827, 0.5826, 0.7571], ["N", 0.0758, 0.8072, 0.9439], ["N", 0.7167, 0.7514, 0.6681], ["O", 0.9716, 0.199, 0.5854], ["O", 0.0199, 0.2335, 0.8824], ["O", 0.4009, 0.0501, 0.5622], ["Ti", 0.3467, 0.3461, 0.7316], ["Ta", 0.8658, 0.7382, 0.7657], ["O", 0.6085, 0.4002, 0.6773], ["O", 0.0438, 0.5063, 0.4994], ["Ta", 0.5808, 0.6331, 0.9179]]}, "structure_after_r2scan": {"lattice_angstrom": [[12.272, 0.0, 0.0], [0.0, 12.272, 0.0], [0.0, 0.0, 32.987]], "sites_fractional": [["Ga", 0.0406, 0.0192, 0.4756], ["Ga", 0.2092, 0.2591, 0.4718], ["Ga", 0.9771, 0.4863, 0.453], ["Ga", 0.2482, 0.7042, 0.4633], ["Ga", 0.5097, 0.0118, 0.4563], ["Ga", 0.7224, 0.1853, 0.4647], ["Ga", 0.5948, 0.5173, 0.4783], ["Ga", 0.7308, 0.7622, 0.4592], ["Sb", 0.1135, 0.3667, 0.4125], ["Sb", 0.3682, 0.1475, 0.4245], ["Sb", 0.138, 0.8698, 0.4269], ["Sb", 0.3975, 0.5988, 0.4236], ["Sb", 0.6361, 0.362, 0.4214], ["Sb", 0.8859, 0.1046, 0.4223], ["Sb", 0.6112, 0.8735, 0.4095], ["Sb", 0.8711, 0.6411, 0.4173], ["Ga", 0.9886, 0.2385, 0.3704], ["Ga", 0.2569, 0.0052, 0.3762], ["Ga", 0.0067, 0.7596, 0.3731], ["Ga", 0.2522, 0.4982, 0.3731], ["Ga", 0.496, 0.2541, 0.3733], ["Ga", 0.7528, 0.9975, 0.3713], ["Ga", 0.4865, 0.7371, 0.3704], ["Ga", 0.7524, 0.4999, 0.3729], ["Sb", 0.125, 0.125, 0.3255], ["Sb", 0.375, 0.375, 0.3255], ["Sb", 0.125, 0.625, 0.3255], ["Sb", 0.375, 0.875, 0.3255], ["Sb", 0.625, 0.125, 0.3255], ["Sb", 0.875, 0.375, 0.3255], ["Sb", 0.625, 0.625, 0.3255], ["Sb", 0.875, 0.875, 0.3255], ["Ga", 0.0, 0.0, 0.279], ["Ga", 0.25, 0.25, 0.279], ["Ga", 0.0, 0.5, 0.279], ["Ga", 0.25, 0.75, 0.279], ["Ga", 0.5, 0.0, 0.279], ["Ga", 0.75, 0.25, 0.279], ["Ga", 0.5, 0.5, 0.279], ["Ga", 0.75, 0.75, 0.279], ["Sb", 0.125, 0.375, 0.2325], ["Sb", 0.375, 0.125, 0.2325], ["Sb", 0.125, 0.875, 0.2325], ["Sb", 0.375, 0.625, 0.2325], ["Sb", 0.625, 0.375, 0.2325], ["Sb", 0.875, 0.125, 0.2325], ["Sb", 0.625, 0.875, 0.2325], ["Sb", 0.875, 0.625, 0.2325], ["Ga", 0.0, 0.25, 0.186], ["Ga", 0.25, 0.0, 0.186], ["Ga", 0.0, 0.75, 0.186], ["Ga", 0.25, 0.5, 0.186], ["Ga", 0.5, 0.25, 0.186], ["Ga", 0.75, 0.0, 0.186], ["Ga", 0.5, 0.75, 0.186], ["Ga", 0.75, 0.5, 0.186], ["Sb", 0.125, 0.125, 0.1395], ["Sb", 0.375, 0.375, 0.1395], ["Sb", 0.125, 0.625, 0.1395], ["Sb", 0.375, 0.875, 0.1395], ["Sb", 0.625, 0.125, 0.1395], ["Sb", 0.875, 0.375, 0.1395], ["Sb", 0.625, 0.625, 0.1395], ["Sb", 0.875, 0.875, 0.1395], ["Ga", 0.992, 0.0028, 0.0945], ["Ga", 0.2514, 0.2518, 0.092], ["Ga", 0.9933, 0.5057, 0.0911], ["Ga", 0.2533, 0.7491, 0.0946], ["Ga", 0.5037, 0.9967, 0.0912], ["Ga", 0.7465, 0.2567, 0.0923], ["Ga", 0.5074, 0.4906, 0.0926], ["Ga", 0.7513, 0.7543, 0.0895], ["Sb", 0.1193, 0.3753, 0.0464], ["Sb", 0.3775, 0.1227, 0.0467], ["Sb", 0.1206, 0.8748, 0.0521], ["Sb", 0.379, 0.6221, 0.0494], ["Sb", 0.6145, 0.3611, 0.0428], ["Sb", 0.8662, 0.1232, 0.0472], ["Sb", 0.6292, 0.8826, 0.0383], ["Sb", 0.876, 0.6352, 0.0402], ["Ga", 0.0273, 0.2143, 0.0057], ["Ga", 0.2273, 0.0098, 0.0075], ["Ga", 0.0316, 0.7506, 0.9971], ["Ga", 0.2221, 0.5307, 0.0077], ["Ga", 0.4752, 0.2213, 0.9847], ["Ga", 0.7211, 0.0441, 0.9902], ["Ga", 0.5197, 0.7222, 0.0016], ["Ga", 0.7321, 0.5068, 0.0029], ["O", 0.6045, 0.1411, 0.9717], ["O", 0.6393, 0.0643, 0.4846], ["N", 0.2108, 0.3974, 0.655], ["Ti", 0.3974, 0.4736, 0.8531], ["O", 0.1651, 0.942, 0.8566], ["O", 0.4069, 0.2769, 0.686], ["Ta", 0.1529, 0.5554, 0.6362], ["Ti", 0.9972, 0.1042, 0.6414], ["O", 0.8031, 0.2323, 0.8946], ["O", 0.8502, 0.0531, 0.7603], ["O", 0.7632, 0.2705, 0.62], ["O", 0.4836, 0.3295, 0.8365], ["O", 0.1661, 0.7864, 0.7472], ["O", 0.1393, 0.1331, 0.4924], ["O", 0.3008, 0.9043, 0.7969], ["O", 0.0014, 0.0109, 0.5309], ["O", 0.7393, 0.631, 0.8274], ["Ti", 0.9273, 0.4079, 0.7454], ["O", 0.5717, 0.6084, 0.7104], ["Ti", 0.3967, 0.6212, 0.5911], ["N", 0.6515, 0.4432, 0.5252], ["O", 0.1235, 0.6314, 0.9888], ["O", 0.8053, 0.4369, 0.9602], ["N", 0.2171, 0.6431, 0.5141], ["Ti", 0.015, 0.3548, 0.5845], ["Ta", 0.7221, 0.8137, 0.6191], ["Ta", 0.7951, 0.3799, 0.5219], ["Ti", 0.0933, 0.3207, 0.6798], ["Ta", 0.6407, 0.1883, 0.6037], ["Ti", 0.2205, 0.649, 0.7407], ["Ti", 0.9452, 0.8771, 0.5861], ["Ta", 0.7038, 0.9582, 0.5292], ["Ti", 0.329, 0.0855, 0.6057], ["Ti", 0.4299, 0.7988, 0.7865], ["O", 0.4291, 0.7539, 0.5605], ["O", 0.2084, 0.6043, 0.6878], ["Ti", 0.5535, 0.4409, 0.5714], ["O", 0.3691, 0.4576, 0.757], ["O", 0.2612, 0.8723, 0.547], ["O", 0.6364, 0.6659, 0.4909], ["Ti", 0.4179, 0.7877, 0.8943], ["Ti", 0.5924, 0.666, 0.8299], ["O", 0.4463, 0.5083, 0.9069], ["O", 0.6682, 0.7043, 0.5841], ["O", 0.8496, 0.4202, 0.4726], ["Ti", 0.4138, 0.9061, 0.5395], ["O", 0.7846, 0.8724, 0.4921], ["O", 0.5827, 0.4366, 0.7591], ["O", 0.3463, 0.2281, 0.6126], ["O", 0.1569, 0.7403, 0.8287], ["O", 0.4084, 0.9294, 0.8814], ["O", 0.4176, 0.367, 0.9801], ["O", 0.0511, 0.4249, 0.7173], ["O", 0.0946, 0.2255, 0.8169], ["Ti", 0.1679, 0.4837, 0.5271], ["O", 0.9449, 0.7002, 0.7153], ["Ta", 0.5106, 0.083, 0.7811], ["O", 0.5183, 0.9341, 0.7899], ["Ta", 0.6004, 0.326, 0.8001], ["O", 0.2497, 0.3776, 0.5032], ["Ta", 0.2368, 0.1446, 0.9337], ["O", 0.3665, 0.6787, 0.756], ["O", 0.2884, 0.5529, 0.8444], ["O", 0.935, 0.0515, 0.849], ["O", 0.0115, 0.9646, 0.6226], ["N", 0.0889, 0.0289, 0.7905], ["N", 0.778, 0.0517, 0.9367], ["O", 0.4114, 0.9299, 0.4871], ["N", 0.7166, 0.3923, 0.8265], ["O", 0.5527, 0.8594, 0.7071], ["Ti", 0.1397, 0.8544, 0.7954], ["N", 0.8323, 0.3284, 0.7102], ["N", 0.5808, 0.8719, 0.5344], ["Ti", 0.5579, 0.2151, 0.6985], ["Ti", 0.6418, 0.7511, 0.7214], ["Ti", 0.412, 0.2047, 0.8714], ["Ti", 0.0904, 0.0881, 0.8534], ["O", 0.0407, 0.7798, 0.5598], ["O", 0.3825, 0.9937, 0.6479], ["N", 0.7983, 0.9102, 0.5764], ["O", 0.0501, 0.0315, 0.9123], ["O", 0.1483, 0.1352, 0.9898], ["Ti", 0.6627, 0.1733, 0.918], ["O", 0.4256, 0.471, 0.6741], ["N", 0.2482, 0.1241, 0.8752], ["O", 0.8755, 0.108, 0.674], ["O", 0.3319, 0.3479, 0.8799], ["N", 0.5717, 0.1286, 0.6509], ["Ti", 0.8389, 0.1632, 0.7226], ["O", 0.9894, 0.3491, 0.6424], ["O", 0.0996, 0.6086, 0.8919], ["O", 0.2713, 0.7643, 0.9081], ["O", 0.4634, 0.725, 0.9488], ["Ti", 0.575, 0.7157, 0.5419], ["O", 0.8876, 0.7743, 0.6234], ["Ta", 0.0096, 0.3414, 0.8505], ["O", 0.0153, 0.608, 0.6424], ["O", 0.9902, 0.2199, 0.7403], ["O", 0.1915, 0.084, 0.5835], ["N", 0.5697, 0.7159, 0.8848], ["O", 0.4778, 0.248, 0.7568], ["O", 0.1479, 0.5703, 0.7769], ["N", 0.1203, 0.4673, 0.583], ["Ti", 0.0823, 0.131, 0.5504], ["O", 0.8947, 0.434, 0.874], ["O", 0.5487, 0.2892, 0.5794], ["O", 0.2271, 0.2487, 0.7436], ["O", 0.4225, 0.7486, 0.8366], ["O", 0.5099, 0.5423, 0.8199], ["O", 0.4808, 0.6493, 0.633], ["O", 0.1052, 0.1678, 0.6702], ["N", 0.398, 0.1128, 0.8207], ["O", 0.813, 0.5274, 0.6635], ["O", 0.549, 0.15, 0.8838], ["Ti", 0.5448, 0.5347, 0.6618], ["Ti", 0.1675, 0.6676, 0.9317], ["Ti", 0.8802, 0.666, 0.6666], ["O", 0.6282, 0.4807, 0.6151], ["O", 0.6119, 0.911, 0.6335], ["Ti", 0.1085, 0.1727, 0.7663], ["O", 0.766, 0.7689, 0.7571], ["O", 0.9316, 0.3656, 0.8007], ["N", 0.5629, 0.7129, 0.7763], ["O", 0.0726, 0.282, 0.5407], ["Ti", 0.1181, 0.5979, 0.8331], ["O", 0.6873, 0.1824, 0.7225], ["O", 0.4969, 0.5755, 0.547], ["Ti", 0.3174, 0.9923, 0.8434], ["O", 0.6282, 0.1663, 0.8012], ["O", 0.6227, 0.6095, 0.9794], ["N", 0.383, 0.1973, 0.9347], ["N", 0.8532, 0.535, 0.763], ["Ta", 0.3206, 0.3844, 0.9372], ["O", 0.26, 0.5231, 0.951], ["O", 0.1174, 0.4362, 0.8483], ["O", 0.4957, 0.0697, 0.7209], ["O", 0.6826, 0.5232, 0.9019], ["O", 0.9471, 0.2004, 0.9589], ["O", 0.6395, 0.3181, 0.9267], ["Ti", 0.1524, 0.9074, 0.9177], ["O", 0.1937, 0.3031, 0.9444], ["Ta", 0.7691, 0.3813, 0.6628], ["O", 0.3976, 0.4605, 0.5959], ["Ti", 0.7631, 0.3943, 0.912], ["Ta", 0.8271, 0.5036, 0.8212], ["O", 0.9646, 0.6162, 0.8213], ["O", 0.6735, 0.0842, 0.5666], ["O", 0.8829, 0.4115, 0.5666], ["Ta", 0.1879, 0.7438, 0.5573], ["N", 0.2434, 0.6591, 0.6034], ["N", 0.2477, 0.9853, 0.9508], ["Ti", 0.3499, 0.3607, 0.6394], ["Ti", 0.9389, 0.9867, 0.7969], ["Ta", 0.9058, 0.1205, 0.915], ["N", 0.9723, 0.8371, 0.7916], ["O", 0.7749, 0.232, 0.5151], ["Ti", 0.5149, 0.9821, 0.6711], ["Ti", 0.4924, 0.5577, 0.7591], ["N", 0.0776, 0.7982, 0.9444], ["N", 0.7358, 0.7389, 0.6725], ["O", 0.9847, 0.177, 0.5937], ["O", 0.0299, 0.2203, 0.8857], ["O", 0.4172, 0.0375, 0.5655], ["Ti", 0.3566, 0.3213, 0.7364], ["Ta", 0.8972, 0.7046, 0.7696], ["O", 0.6223, 0.3614, 0.6794], ["O", 0.0444, 0.4994, 0.5016], ["Ta", 0.5652, 0.6014, 0.9233]]}, "definitions": "The barrier for holes is the channel's valence edge less the insulator's, and that for electrons is the insulator's conduction edge less the channel's. By our own rule, the glass's valence edge passes over one filled level for every 20 anions, which in oxides usually puts it 0.2 to 0.7 eV under the highest, and with nitrogen can put it further. Its conduction edge passes over up to as many empty levels that are spread over fewer than ten atoms.", "run_times": ["r²SCAN and HSE06 on the channel's crystal in our DFT code (8 atoms): 64 s on 16 vCPUs (AMD EPYC).", "melt, quench and vibrations of the glass with PET-MAD, 6 runs (109 atoms): 1,966 to 2,389 s each on 4 vCPUs (AMD EPYC).", "r²SCAN relaxation of the glass in our DFT code, 6 runs (109 atoms): 270 to 823 s each on 16 vCPUs (AMD EPYC).", "levels of the glass in our DFT code, once with HSE06 and twice with dielectric-dependent PBE0, 6 runs (109 atoms): 324 to 640 s each on 16 vCPUs (AMD EPYC, Intel Xeon).", "melt and quench of the insulator on the channel with PET-MAD, 10 runs (256 atoms): 622 to 1,309 s each on 16 vCPUs (AMD EPYC, Intel Xeon).", "r²SCAN relaxation of the stack in our DFT code, 10 runs (256 atoms): 350 to 679 s each on 16 vCPUs (AMD EPYC, Intel Xeon)."]}